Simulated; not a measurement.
{"formula": "Ba(N3)2", "space_group": "P2_1/m", "property": "the electronic and static permittivities, Born charges and optical vibrations at Γ", "method": {"name": "the dielectric response, starting from the crystal as relaxed in PBE", "program": "our DFT code", "run_in": "PBE", "as_run": ["Our DFT code calculated the response to a field and the vibrations at Γ by perturbation theory in PBE, for the relaxed crystal."], "by_quantity": ["birefringence: PBE, of the electrons alone, at long wavelengths; in size", "refractive index: PBE, of the electrons alone, at long wavelengths"], "in_general": "Perturbation theory gives the electronic permittivity and, except in most magnets, the Born charges. Where it can't take the ground state's functional, another stands in. Harmonic vibrations give the ions' part. Against measurements, r²SCAN's electronic permittivity was typically 5% off (HSE06's 2%), at worst 31% high or 66% low, and the top frequency 3%. Across 120 crystals, r²SCAN's static permittivity was typically 4% off below 20, and 21% above. Our DFT code gives the electrons' response and force constants. A repeat uses VASP. Our own scripts take slopes where runs give only forces or Berry phases, impose symmetry and sum rules, find the modes, and apply Gonze and Lee's formulas."}, "notes": ["Our DFT code calculated the response to a field and the vibrations at Γ by perturbation theory in PBE, for the relaxed crystal."], "structure": {"cell": {"a": 5.514, "b": 4.422, "c": 9.792, "beta": 99.11}, "sites": [["Ba", "2e", 0.1738, 0.25, 0.2191], ["N", "2e", 0.1383, 0.25, 0.9034], ["N", "2e", 0.3482, 0.25, 0.8891], ["N", "2e", 0.5567, 0.25, 0.8772], ["N", "2e", 0.7129, 0.25, 0.3391], ["N", "2e", 0.7448, 0.25, 0.4614], ["N", "2e", 0.7762, 0.25, 0.5839]], "relaxed_in": "PBE", "starting_structure": "a measured one from the Crystallography Open Database"}, "values": {"electronic_permittivity": 2.99, "static_permittivity": 8.1, "refractive_index": 1.73, "birefringence": 0.326, "lowest_optical_vibration_at_Γ_in_cm⁻¹": 44, "highest_vibration_at_Γ_without_the_longitudinal_shift_in_cm⁻¹": 2152, "highest_vibration_at_Γ_with_the_longitudinal_shift_in_cm⁻¹": 2189}, "notes_on_the_results": {"notes": ["Electronic permittivity ε∞, with the ions held: 2.39 along b, and from 3.07 to 3.51 in the plane of a and c, with a mean of 2.99. Well below the gap and above the vibrations, the mean gives a refractive index of 1.730, and the birefringence is 0.326.", "Born charges in e, as means over directions, with their range over an element's sites: Ba +2.90, N −1.51 to +1.28.", "Static permittivity, with the ions free and the cell held: 6.15 along b, and from 8.58 to 9.47 in the plane of a and c, with a mean of 8.07. Of the 5.08 that the ions add to the mean, 1.59 comes from the vibration at 108 cm⁻¹ (kinetic energy 66% N and 34% Ba), 1.58 from that at 130 cm⁻¹ (70% N and 30% Ba) and 0.63 from that at 110 cm⁻¹ (81% N and 19% Ba). The lowest vibration that adds 0.1 or more is at 98 cm⁻¹ (92% N), and adds 0.34. The polar vibrations' mean frequency, weighted by what each adds and taken over inverse squares, is 120 cm⁻¹.", "Optical vibrations at Γ, without the longitudinal shift, run from 44 to 2152 cm⁻¹, and number 39. The lowest one's kinetic energy is 76% Ba and 24% N, and the highest one's 100% N. With the field that a long polar wave brings, the highest frequency in any direction is 2189 cm⁻¹."]}, "run_times": {"this_calculation": ["Our DFT code, PBE DFPT Γ-point phonons, permittivity and Born charges with their ground state (14 atoms, 50 k-points, 72-point k-mesh for the field's response in a reduced basis): 4.2 min on 16 vCPUs (Intel Xeon)."]}}